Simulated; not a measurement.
{"formula": "Na4UO2(CO3)3", "space_group": "P-3c1", "property": "refractive index and optical absorption", "method": {"name": "r²SCAN by independent particles, moved to HSE06's gap, without excitons, local fields, phonons or spin–orbit coupling", "program": "dft", "known_error": "In our tests on 54 crystals with direct gaps over 1.2 eV, it missed the refractive index measured below the gap by 3% on average, while Abbe numbers were about a quarter too high, and absorption near the edge was often only half the measured."}, "notes": ["The onsets share the error of HSE06's gap.", "The remaining notes are on the crystal's structure and ground state.", "Where empty 5f levels set the gap, that in r²SCAN can be far narrower than a hybrid functional's, and we haven't tested it against measurement.", "With spin–orbit coupling a gap in r²SCAN is usually too narrow, so it needn't be nearer the real one than the gap without."], "caution": "Some of these results are doubtful; see the notes after them.", "values": {"refractive_index_at_long_wavelengths": 1.65, "electronic_permittivity": 2.74, "refractive_index_at_589_nm": 1.68, "refractive_index_at_589_nm_by_polarisation": {"across c": 1.71, "along c": 1.61}, "birefringence_at_long_wavelengths": 0.084, "birefringence_at_589_nm": 0.101, "abbe_number": 33, "onset_of_direct_absorption_at_1_per_μm_eV": 4.27, "onset_above_band_gap_eV": 0.0, "onset_of_direct_absorption_at_10_per_μm_eV": 4.95, "direct_absorption_at_589_nm_per_μm": 0, "efficiency_of_an_ideal_solar_cell_0.5_μm_thick_by_direct_absorption_percent": 0.0}, "measured": ["Measured on Na4UO2(CO3)3 (phase not stated): refractive index 1.645 (at 589 nm, middle principal value).", "Measured on Na4UO2(CO3)3 (phase not stated): refractive index 1.531 (at 589 nm, least principal value)."], "structure": {"cell": {"a": 9.31, "c": 12.814}, "sites": [["Na", "2a", 0, 0, 0.25], ["Na", "2b", 0, 0, 0], ["Na", "12g", 0.1277, 0.4359, 0.1248], ["U", "4d", "1/3", "2/3", 0.3702], ["C", "12g", 0.0749, 0.3275, 0.8717], ["O", "4d", "1/3", "2/3", 0.0131], ["O", "4d", "1/3", "2/3", 0.2272], ["O", "12g", 0.036, 0.2142, 0.6224], ["O", "12g", 0.0453, 0.4493, 0.8821], ["O", "12g", 0.1443, 0.3749, 0.3558]], "relaxed_in": "r²SCAN", "starting_structure": "a measured one from the Crystallography Open Database"}, "ground_state": {"method": "r²SCAN", "program": "dft", "energy_above_hull_meV_per_atom": 0, "magnetic_order": "none"}, "notes_on_the_results": {"notes": ["Every transition is moved up by 1.66 eV, which makes the least direct gap 4.27 eV, as in HSE06. That is also its band gap.", "The transition across r²SCAN's least direct gap, at K, is forbidden or nearly so: its Kane energy 2|p|²/m is under 0.01 eV. The first transition at that point whose mean Kane energy is 1 eV or more lies 0.87 eV higher.", "Up to 11 eV, the mean ε₂, smoothed by 0.1 eV, has 6 peaks, of which the lowest in energy and the most prominent are 3.9 at 5.2 eV, 1.1 at 6.7 eV, 2.6 at 8.9 eV and 5.1 at 9.7 eV.", "Local fields, which are strong in a molecule or a molecular ion, would lower the index most along its bonds, and can halve the birefringence, though they hardly changed a carbonate's. With an empty 5f shell, the real absorption can begin far under HSE06's gap. UO₃'s begins about 1 eV under it (Wei et al., Chem. Sci. 16, 6744, 2025), and uranyl salts absorb from 2.5 eV (Skrodzki et al., Sci. Rep. 8, 11629, 2018), though our HSE06 gives UO₂F₂ a gap of 5.0 eV. If p, d or f levels of uranium form a band edge, spin–orbit coupling mixes them, which can brighten a weak or forbidden transition, though not one that parity forbids. r²SCAN misplaces the f levels of uranium, so the transitions from or to them are unreliable.", "Spin–orbit coupling, which is left out, narrows the least direct gap by 0.24 eV, and may move the onsets by as much.", "A uranyl group also absorbs light from about 2.5 eV (Skrodzki et al., 2018, Sci. Rep. 8, 11629), by an excitation within the group, which a band gap leaves out.", "The remaining notes are on the crystal's structure and ground state.", "The ground state's band edges weren't searched for again with spin–orbit coupling, so its gap with that may be too wide."]}, "run_times": {"this_property": ["HSE06 single point with band energies (76 atoms, 9 k-points, bands at 4 k-points): 7.0 min on 32 vCPUs (Intel Xeon).", "r²SCAN single point with independent-particle optics (76 atoms, 18 k-points, 516 bands, k·p interpolation between the k-points): 38 s on 16 vCPUs (AMD EPYC).", "r²SCAN single point with independent-particle optics (76 atoms, 18 k-points, 1 k-point for the optics, 162 empty bands): 70 s on 16 vCPUs (Intel Xeon).", "Together these used 4.2 vCPU-hours."]}}